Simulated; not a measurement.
{"formula": "K4Ru2OCl10", "space_group": "I4/mmm", "property": "point defect", "of": {"defect": "N on O's site"}, "method": {"name": "DD-RSH-CAM supercell at one k-point, with the atoms held where r²SCAN+rVV10 left them after a search in PBEsol, and corrected for its size", "program": "VASP 6.6.1, with our DFT code for the band gap and the permittivities, and pydefect 0.10.1 for the correction", "known_error": "Four deep acceptors' levels were 0.4 to 1.2 eV deeper than measured."}, "notes": ["Charges from +1 to −1 were calculated, in a supercell of 51 atoms whose images lie 9.8 Å apart. There, at one mean-value k-point, away from Γ, VASP relaxed seven defect structures with PBEsol, and then, with r²SCAN+rVV10, the best at each charge that the defect held. A relaxation stops, often at its first step in the second functional, once it is predicted to gain under 4 meV more in the first or 8 meV in the second, and that gain is counted. One that runs out of steps may have up to 50 meV left. The size correction (after Kumagai and Oba) uses a static permittivity of 6.5 to 8.0 by axis.", "VASP then ran DD-RSH-CAM on three of the defect's structures and on the perfect cell, with the atoms held. Those are the states that were stable in r²SCAN or might become so, and the hybrid hasn't tested any other charge. The valence-band top is the perfect cell's highest level, moved by r²SCAN's step from its k-point to the true top, and the gap of 2.4 eV is DD-RSH-CAM's by our DFT code. DD-RSH-CAM's share of exact exchange falls from 100% at short range to 26% at long range, which is the inverse of the crystal's electronic permittivity, and is half way between at 0.4 Å. Where a band edge is made of d levels whose shell isn't full, DD-RSH-CAM's gap can be far too wide: by 1 to 3 eV in the monoxides from MnO to NiO (Liu et al., 2020, J. Phys.: Condens. Matter 32, 015502). In our tests it is 0.7 eV too wide in TiO₂, whose shell is empty, and in LiCoO₂, whose cobalt has no moment, it is 6.5 eV where HSE06 gives 4.2.", "Each charge's spin was chosen at a k-point that splits degenerate levels, and in PBEsol unless another came close there, so a higher one may be the true one. Only the nearest neighbours are listed, so longer bonds may be left out."], "caution": "Some of these results are doubtful; see the notes after them.", "values": {"host_band_gap_eV": 2.39, "stable_charges": null, "transition_levels": null}, "structure": {"cell": {"a": 7.055, "c": 16.827}, "sites": [["K", "4c", 0, 0.5, 0], ["K", "4d", 0, 0.5, 0.25], ["Ru", "4e", 0, 0, 0.1059], ["O", "2a", 0, 0, 0], ["Cl", "4e", 0, 0, 0.2436], ["Cl", "16m", 0.2381, 0.2381, 0.114]], "relaxed_in": "r²SCAN+rVV10", "starting_structure": "a calculated one from the Materials Project"}, "ground_state": {"method": "r²SCAN+rVV10", "program": "our DFT code", "energy_above_hull_meV_per_atom": 0, "magnetic_order": "none"}, "notes_on_the_results": {"notes": ["The study in r²SCAN has these doubts. At a charge of 0 the search missed a lower structure, that of the next charge, so its energy and levels aren't settled. That charge may be the lowest in mid-gap, so the energy there isn't settled. The hybrid ran only on its structures, so a level beside a charge of 0 isn't settled here either.", "A charge of +1 isn't counted, since its last carriers may belong to the host, and stay near the defect only in so small a cell. But it may be a real state of the defect.", "As the Fermi level rises through the gap, the defect's charge seems to go from +1 to 0. (+1/0) isn't settled, and came out 0.16 eV above the valence-band top and 2.23 eV below the conduction-band bottom. No negative state was found to be stable in the gap.", "Counting from the valence-band top, the study from r²SCAN+rVV10's energies, in HSE06's gap of 1.6 eV, has (0/−1) at 1.19 eV. That puts (0/−1) 0.37 eV below HSE06's conduction-band bottom. Not all of that study's levels are settled.", "At a charge of 0, with one unpaired electron and 90% of the atoms' spin on six Ru, it has 2 Ru at 1.74 Å, where O had 2 Ru at 1.78 Å. At a charge of +1, with two unpaired electrons and 91% of the atoms' spin on six Ru, it has 2 Ru at 1.75 Å, where O had 2 Ru at 1.78 Å.", "At a charge of 0, DD-RSH-CAM leaves a force of 3.0 eV/Å, net of any in the perfect cell, on an atom, so that state might gain up to some tenths of an eV by relaxing.", "At a charge of +1 and 0 the host's own atoms have taken moments in the hybrid, which the runs without spin lack. That can make it far too stable, so these levels and energies can't be trusted. Not every starting structure settled in the search for a distortion that traps a hole at a charge of −1, so a lower state at a charge of 0 may have been missed.", "The remaining notes are on the crystal's structure and ground state.", "At its size, the gap in r²SCAN+rVV10 is typically 20 to 40% too narrow, by our tests, and can be under half the real one."]}, "run_times": {"this_property": ["Our DFT code, r²SCAN DFPT permittivity and Born charges with their ground state (17 atoms, 147 k-points, further k-points of its own for the field's response): 31 s on 16 vCPUs (AMD EPYC).", "Our DFT code, RPA@r²SCAN dielectric matrix at one q-point with its ground state (17 atoms, 4 k-points, 1,747 empty bands, 150 eV screening cutoff): 5.7 min on 16 vCPUs (Intel Xeon).", "Our DFT code, DD-RSH-CAM single point (17 atoms, 32 k-points): 58 s on 16 vCPUs (AMD EPYC).", "Our DFT code, DD-RSH-CAM's screened stand-in single point with band energies (17 atoms, 32 k-points, bands at 1 k-point): 92 s on 16 vCPUs (Intel Xeon).", "Our DFT code, r²SCAN single point, 2 runs (17 atoms): 10 s (32 k-points) and 21 s (147 k-points) on 4 vCPUs (AMD EPYC).", "Our DFT code, r²SCAN single point with band energies (17 atoms, 75 k-points, bands at 36 k-points): 9 s on 16 vCPUs (AMD EPYC).", "Our DFT code, r²SCAN single point with band energies (17 atoms, 75 k-points, bands at 14 k-points): 19 s on 4 vCPUs (AMD EPYC).", "Our DFT code, HSE06 single point with band energies (17 atoms, 32 k-points, bands at 1 k-point): 99 s on 16 vCPUs (AMD EPYC).", "Our DFT code, r²SCAN single point with band energies (17 atoms, 75 k-points, bands at 4 k-points): 17 s on 4 vCPUs (Intel Xeon).", "Our DFT code, r²SCAN DFPT Γ-point phonons, permittivity and Born charges with their ground state (17 atoms, 147 k-points, further k-points of its own for the field's response): 84 s on 16 vCPUs (AMD EPYC).", "pydefect, finite-size charge corrections, 9 runs: 2 to 4 s each on 4 vCPUs (AMD EPYC), summing to 24 s.", "Its runs, timed or not, include those on the perfect crystal, and the semilocal search for the defect's structures."]}}